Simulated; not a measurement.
{"formula": "CrB", "space_group": "I4_1/amd", "property": "a calculation that gave no result", "of": {"calculation": "the Raman spectrum"}, "method": {"name": "the Raman spectrum, for the crystal as relaxed in r²SCAN", "program": "dft"}, "caution": "The crystal's structure or ground state is in some doubt; see the notes after the results.", "structure": {"origin_choice": 2, "cell": {"a": 2.907, "c": 15.594}, "sites": [["Cr", "8e", 0, 0.25, 0.0724], ["B", "8e", 0, 0.25, 0.2174]], "relaxed_in": "r²SCAN", "starting_structure": "a calculated one from the Materials Project"}, "ground_state": {"method": "r²SCAN", "program": "dft", "energy_above_hull_meV_per_atom": 0, "magnetic_order": "antiferromagnetic", "kind_of_order_is_decided_in_this_method": false}, "notes_on_the_results": {"notes": ["The electrons, or their response, did not reach self-consistency.", "The remaining notes are on the crystal's structure and ground state.", "The magnetic order is undecided, since the lowest states are too close to rank with confidence. DFT often gives a metal weak moments that the real one lacks, so this one's may not be real."]}, "run_times": {"this_calculation": ["r²SCAN finite-difference Γ-point phonons with their ground state, with its SCF unconverged, 2 runs (16 atoms, 672 k-points, spin-polarised): 13 to 29 min each on 16 vCPUs (AMD EPYC)."]}}